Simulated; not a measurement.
{"series": "Adatoms on Co(0001) with a quarter monolayer of S", "what_changes": "the adatom", "about": "These values are gathered from the members' own records, and the series may have further members that aren't given here. A pair of members is compared in the methods that have both. The methods disagree on it if two put it in opposite orders, each by more than any stated margin, and it's otherwise too close to tell if one is within that margin. Signs are counted likewise. A percentage is null where the mean size is within the margin. Agreement between methods doesn't show that they're right.", "quantities": [{"quantity": "barrier for hopping, in the easiest direction, in eV", "methods_and_checks": ["Plane-wave PAW in the DFT code. Sites and paths were searched on a learned potential that was corrected to each member's first method, and were converged in every semilocal one, while any hybrid's values are single points. A barrier for hopping is the highest saddle on the lowest route that was found from the adatom's lowest site to a copy of it, less that site's energy. On flat faces, mostly of metals, r²SCAN+rVV10's barriers have a median error of 26% against 87 measurements, which misses our mark of 20%. No strained, capped, alloyed or partly covered metal was among them."], "members": [{"member": "Co", "RPBE": 0.569, "r²SCAN+rVV10": 0.46}, {"member": "Cu", "RPBE": 0.514, "r²SCAN+rVV10": 0.648}, {"member": "Mo", "RPBE": 0.726, "r²SCAN+rVV10": 0.935}, {"member": "Ru", "RPBE": 0.728, "r²SCAN+rVV10": 0.703}], "agreement": {"margin": 0.02, "r²SCAN+rVV10 against RPBE": {"on_each_member's_sign": {"agree": 4, "disagree": 0}, "on_each_pair's_order": {"agree": 4, "disagree": 1, "too_close_to_tell": 1}, "mean_difference": 0.0523, "mean_absolute_difference_as_percent_of_the_mean_size": 18.8, "mean_absolute_difference_in_changes_between_members_as_percent_of_their_mean_size": 139.3}}}, {"quantity": "adsorption energy, in eV", "methods_and_checks": ["Plane-wave PAW in the DFT code. Sites and paths were searched on a learned potential that was corrected to each member's first method, and were converged in every semilocal one, while any hybrid's values are single points. An adsorption energy is from the clean slab and the free atom, and is negative where the atom binds. Against 26 measured adsorption energies of metal atoms, nearly all on metals, r²SCAN+rVV10's median error is 26% (0.53 eV; always guessing the measured median gives 15%), and it binds too strongly in 21. That misses our mark of 10%."], "members": [{"member": "Co", "RPBE": -3.756, "r²SCAN+rVV10": -4.557}, {"member": "Cu", "RPBE": -2.713, "r²SCAN+rVV10": -3.89}, {"member": "Mo", "RPBE": -4.615, "r²SCAN+rVV10": -5.101}, {"member": "Ru", "RPBE": -4.716, "r²SCAN+rVV10": -5.658}], "agreement": {"margin": 0.02, "r²SCAN+rVV10 against RPBE": {"on_each_member's_sign": {"agree": 4, "disagree": 0}, "on_each_pair's_order": {"agree": 6, "disagree": 0}, "mean_difference": -0.852, "mean_absolute_difference_as_percent_of_the_mean_size": 21.6, "mean_absolute_difference_in_changes_between_members_as_percent_of_their_mean_size": 32.2}}}]}